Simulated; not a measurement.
{"series": "on hydroxylated α-Al₂O₃(0001), with 15.3 bridging OH per nm²: Si(OEt)₄ loses one OEt after another, the first as it arrives from the gas", "what_changes": "the number of ligands already lost", "about": "These values are gathered from the members' own records, and the series may have further members that aren't given here. A pair of members is compared in the methods that have both. The methods disagree on it if two put it in opposite orders, each by more than any stated margin, and it's otherwise too close to tell if one is within that margin. Signs are counted likewise. A percentage is null where the mean size is within the margin. Agreement between methods doesn't show that they're right.", "quantities": [{"quantity": "the barrier from the lowest earlier minimum on the surface to the saddle, in eV", "methods_and_checks": ["Plane-wave PAW DFT on slabs in the DFT code, with no zero-point terms. A learned potential proposed the structures, r²SCAN+rVV10 converged them, and any other method is a single point on those. This sort of step missed our check against measurements. Against 4 measured apparent activation energies, of silanes with silica's OH and of water with Al–CH₃, with zero-point terms added, r²SCAN+rVV10 was off by 0.27 eV on average (31% of their mean size), and too low in 2. On the same structures the error was 0.26 eV (30%) in HSE06-D3(BJ), 0.28 eV (33%) in rev-vdW-DF2, 0.48 eV (56%) in RPBE. Of 5 differences over 0.3 eV between those cases, r²SCAN+rVV10 had the right sign in 3, and was off by 0.45 eV (55%) on average. One reference was measured in supercritical CO₂, and one is our slope through two measured rates. No barrier of a metal precursor, or on a nitride, was checked. As a rough test of energies, one molecule's ligand exchanges in r²SCAN+rVV10 released this share of a whole cycle's measured heat, which includes the film's condensation: 72% for Al₂O₃. RPBE has no dispersion term, so can put a state that dispersion binds, as it does a large adsorbed molecule, far too high. The methods' agreement is therefore also counted without it."], "members": [{"member": "0", "note": "Its own record lists a doubt.", "r²SCAN+rVV10": 0.88, "HSE06-D3(BJ)": 0.94, "rev-vdW-DF2": 0.86, "RPBE": 1.66, "ωB97M-V": 0.89}, {"member": "1", "r²SCAN+rVV10": 1.22, "HSE06-D3(BJ)": 1.24, "rev-vdW-DF2": 1.11, "RPBE": 1.44, "ωB97M-V": 1.31}], "agreement": {"margin": 0.03, "all methods but RPBE": {"on_each_member's_sign": {"agree": 2, "disagree": 0}, "on_each_pair's_order": {"agree": 1, "disagree": 0}}, "all methods": {"on_each_member's_sign": {"agree": 2, "disagree": 0}, "on_each_pair's_order": {"agree": 0, "disagree": 1}}, "HSE06-D3(BJ) against r²SCAN+rVV10": {"on_each_member's_sign": {"agree": 2, "disagree": 0}, "on_each_pair's_order": {"agree": 1, "disagree": 0}, "mean_difference": 0.04, "mean_absolute_difference_as_percent_of_the_mean_size": 3.8, "mean_absolute_difference_in_changes_between_members_as_percent_of_their_mean_size": 11.8}, "rev-vdW-DF2 against r²SCAN+rVV10": {"on_each_member's_sign": {"agree": 2, "disagree": 0}, "on_each_pair's_order": {"agree": 1, "disagree": 0}, "mean_difference": -0.065, "mean_absolute_difference_as_percent_of_the_mean_size": 6.2, "mean_absolute_difference_in_changes_between_members_as_percent_of_their_mean_size": 26.5}, "ωB97M-V against r²SCAN+rVV10": {"on_each_member's_sign": {"agree": 2, "disagree": 0}, "on_each_pair's_order": {"agree": 1, "disagree": 0}, "mean_difference": 0.05, "mean_absolute_difference_as_percent_of_the_mean_size": 4.8, "mean_absolute_difference_in_changes_between_members_as_percent_of_their_mean_size": 23.5}, "RPBE against r²SCAN+rVV10": {"on_each_member's_sign": {"agree": 2, "disagree": 0}, "on_each_pair's_order": {"agree": 0, "disagree": 1}, "mean_difference": 0.5, "mean_absolute_difference_as_percent_of_the_mean_size": 47.6, "mean_absolute_difference_in_changes_between_members_as_percent_of_their_mean_size": 164.7}}}, {"quantity": "the largest rise on the whole way from the reactants to the products, any desorption included, in eV", "methods_and_checks": ["Plane-wave PAW DFT on slabs in the DFT code, with no zero-point terms. A learned potential proposed the structures, r²SCAN+rVV10 converged them, and any other method is a single point on those. This sort of step missed our check against measurements. Against 4 measured apparent activation energies, of silanes with silica's OH and of water with Al–CH₃, with zero-point terms added, r²SCAN+rVV10 was off by 0.27 eV on average (31% of their mean size), and too low in 2. On the same structures the error was 0.26 eV (30%) in HSE06-D3(BJ), 0.28 eV (33%) in rev-vdW-DF2, 0.48 eV (56%) in RPBE. Of 5 differences over 0.3 eV between those cases, r²SCAN+rVV10 had the right sign in 3, and was off by 0.45 eV (55%) on average. One reference was measured in supercritical CO₂, and one is our slope through two measured rates. No barrier of a metal precursor, or on a nitride, was checked. As a rough test of energies, one molecule's ligand exchanges in r²SCAN+rVV10 released this share of a whole cycle's measured heat, which includes the film's condensation: 72% for Al₂O₃. RPBE has no dispersion term, so can put a state that dispersion binds, as it does a large adsorbed molecule, far too high. The methods' agreement is therefore also counted without it."], "members": [{"member": "0", "note": "Its own record lists a doubt.", "r²SCAN+rVV10": 0.88, "HSE06-D3(BJ)": 0.94, "rev-vdW-DF2": 0.86, "RPBE": 2.02, "ωB97M-V": 0.89}, {"member": "1", "r²SCAN+rVV10": 1.22, "HSE06-D3(BJ)": 1.24, "rev-vdW-DF2": 1.11, "RPBE": 1.44, "ωB97M-V": 1.31}], "agreement": {"margin": 0.03, "all methods but RPBE": {"on_each_member's_sign": {"agree": 2, "disagree": 0}, "on_each_pair's_order": {"agree": 1, "disagree": 0}}, "all methods": {"on_each_member's_sign": {"agree": 2, "disagree": 0}, "on_each_pair's_order": {"agree": 0, "disagree": 1}}, "HSE06-D3(BJ) against r²SCAN+rVV10": {"on_each_member's_sign": {"agree": 2, "disagree": 0}, "on_each_pair's_order": {"agree": 1, "disagree": 0}, "mean_difference": 0.04, "mean_absolute_difference_as_percent_of_the_mean_size": 3.8, "mean_absolute_difference_in_changes_between_members_as_percent_of_their_mean_size": 11.8}, "rev-vdW-DF2 against r²SCAN+rVV10": {"on_each_member's_sign": {"agree": 2, "disagree": 0}, "on_each_pair's_order": {"agree": 1, "disagree": 0}, "mean_difference": -0.065, "mean_absolute_difference_as_percent_of_the_mean_size": 6.2, "mean_absolute_difference_in_changes_between_members_as_percent_of_their_mean_size": 26.5}, "ωB97M-V against r²SCAN+rVV10": {"on_each_member's_sign": {"agree": 2, "disagree": 0}, "on_each_pair's_order": {"agree": 1, "disagree": 0}, "mean_difference": 0.05, "mean_absolute_difference_as_percent_of_the_mean_size": 4.8, "mean_absolute_difference_in_changes_between_members_as_percent_of_their_mean_size": 23.5}, "RPBE against r²SCAN+rVV10": {"on_each_member's_sign": {"agree": 2, "disagree": 0}, "on_each_pair's_order": {"agree": 0, "disagree": 1}, "mean_difference": 0.68, "mean_absolute_difference_as_percent_of_the_mean_size": 64.8, "mean_absolute_difference_in_changes_between_members_as_percent_of_their_mean_size": 270.6}}}, {"quantity": "the reaction energy, in eV", "methods_and_checks": ["Plane-wave PAW DFT on slabs in the DFT code, with no zero-point terms. A learned potential proposed the structures, r²SCAN+rVV10 converged them, and any other method is a single point on those. This sort of step missed our check against measurements. Against 4 measured apparent activation energies, of silanes with silica's OH and of water with Al–CH₃, with zero-point terms added, r²SCAN+rVV10 was off by 0.27 eV on average (31% of their mean size), and too low in 2. On the same structures the error was 0.26 eV (30%) in HSE06-D3(BJ), 0.28 eV (33%) in rev-vdW-DF2, 0.48 eV (56%) in RPBE. Of 5 differences over 0.3 eV between those cases, r²SCAN+rVV10 had the right sign in 3, and was off by 0.45 eV (55%) on average. One reference was measured in supercritical CO₂, and one is our slope through two measured rates. No barrier of a metal precursor, or on a nitride, was checked. As a rough test of energies, one molecule's ligand exchanges in r²SCAN+rVV10 released this share of a whole cycle's measured heat, which includes the film's condensation: 72% for Al₂O₃. RPBE has no dispersion term, so can put a state that dispersion binds, as it does a large adsorbed molecule, far too high. The methods' agreement is therefore also counted without it."], "members": [{"member": "0", "note": "Its own record lists a doubt.", "r²SCAN+rVV10": -0.84, "HSE06-D3(BJ)": -1.02, "rev-vdW-DF2": -0.75, "RPBE": 0.4, "ωB97M-V": -0.93}, {"member": "1", "r²SCAN+rVV10": 1.04, "HSE06-D3(BJ)": 0.93, "rev-vdW-DF2": 0.93, "RPBE": 0.17, "ωB97M-V": 1.04}], "agreement": {"margin": 0.03, "all methods but RPBE": {"on_each_member's_sign": {"agree": 2, "disagree": 0}, "on_each_pair's_order": {"agree": 1, "disagree": 0}}, "all methods": {"on_each_member's_sign": {"agree": 1, "disagree": 1}, "on_each_pair's_order": {"agree": 0, "disagree": 1}}, "HSE06-D3(BJ) against r²SCAN+rVV10": {"on_each_member's_sign": {"agree": 2, "disagree": 0}, "on_each_pair's_order": {"agree": 1, "disagree": 0}, "mean_difference": -0.145, "mean_absolute_difference_as_percent_of_the_mean_size": 15.4, "mean_absolute_difference_in_changes_between_members_as_percent_of_their_mean_size": 3.7}, "rev-vdW-DF2 against r²SCAN+rVV10": {"on_each_member's_sign": {"agree": 2, "disagree": 0}, "on_each_pair's_order": {"agree": 1, "disagree": 0}, "mean_difference": -0.01, "mean_absolute_difference_as_percent_of_the_mean_size": 10.6, "mean_absolute_difference_in_changes_between_members_as_percent_of_their_mean_size": 10.6}, "ωB97M-V against r²SCAN+rVV10": {"on_each_member's_sign": {"agree": 2, "disagree": 0}, "on_each_pair's_order": {"agree": 1, "disagree": 0}, "mean_difference": -0.045, "mean_absolute_difference_as_percent_of_the_mean_size": 4.8, "mean_absolute_difference_in_changes_between_members_as_percent_of_their_mean_size": 4.8}, "RPBE against r²SCAN+rVV10": {"on_each_member's_sign": {"agree": 1, "disagree": 1}, "on_each_pair's_order": {"agree": 0, "disagree": 1}, "mean_difference": 0.185, "mean_absolute_difference_as_percent_of_the_mean_size": 112.2, "mean_absolute_difference_in_changes_between_members_as_percent_of_their_mean_size": 112.2}}}]}